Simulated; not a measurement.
{"formula": "Tm2(C2O4)3·6H2O", "space_group": "P-1", "property": "electric field gradients and quadrupole couplings", "method": {"name": "r²SCAN+rVV10", "program": "our DFT code", "known_error": "In our tests on 74 crystals, 83 quadrupole couplings of various elements lay typically 10% from the measured ones, and within 25% four times in five, though small ones can be far off."}, "notes": ["The gradients are for atoms at rest. Vzz is the tensor's principal value of largest size. A coupling is the size of eQVzz/h, for the isotope's tabulated quadrupole moment Q (Stone, IAEA, INDC(NDS)-0833, 2021). A site's number counts its element's sites in the structure's order.", "Our tests had no ²H. Where water or a CH₃, NH₃ or NH₄ group turns, a measured coupling is an average, and can be far smaller.", "Any hyperfine field from the 4f moments of Tm is left out.", "The remaining notes are on the crystal's structure and ground state.", "Tm is calculated as trivalent, with its 4f electrons held in the core, so their moment and levels are left out. Its PAW file is pslibrary's, regenerated with an added f projector that was set by agreement with VASP.", "Tm's empty 4f level may really lie below the conduction band, and narrow the gap.", "The gap in r²SCAN+rVV10 is usually too narrow, unless a real 4f level lies inside it."], "caution": "Some of these results are doubtful; see the notes after them.", "structure": {"cell": {"a": 6.208, "b": 6.508, "c": 9.219, "alpha": 76.99, "beta": 81.65, "gamma": 80.36}, "sites": [["Tm", "2i", 0.1961, 0.2051, 0.1967], ["H", "2i", 0.1395, 0.5468, 0.6358], ["H", "2i", 0.1483, 0.4393, 0.806], ["H", "2i", 0.2975, 0.5883, 0.3735], ["H", "2i", 0.422, 0.6952, 0.4616], ["H", "2i", 0.3379, -0.0058, 0.7323], ["H", "2i", 0.4351, 0.1207, 0.8309], ["C", "2i", 0.0842, 0.8991, 0.0193], ["C", "2i", 0.0901, 0.036, 0.5338], ["C", "2i", 0.4785, 0.4656, 0.9293], ["O", "2i", 0.0484, 0.5134, 0.7327], ["O", "2i", 0.0707, 0.744, 0.9631], ["O", "2i", 0.0948, 0.9705, 0.6726], ["O", "2i", 0.2179, 0.1502, 0.4476], ["O", "2i", 0.2216, 0.9082, 0.1031], ["O", "2i", 0.2842, 0.6432, 0.4645], ["O", "2i", 0.3511, 0.3271, 0.95], ["O", "2i", 0.4294, 0.4484, 0.1937], ["O", "2i", 0.4726, 0.0123, 0.7702]], "relaxed_in": "r²SCAN+rVV10", "starting_structure": "a measured one from the Crystallography Open Database"}, "values": {"sites": {"Tm": {"Vzz_1e21_V_per_m2": null}, "H1": {"Vzz_1e21_V_per_m2": 3.18, "asymmetry": 0.14, "isotope": "2H", "quadrupole_coupling_size_MHz": 0.22, "highest_NQR_line_MHz": 0.172}, "H2": {"Vzz_1e21_V_per_m2": 3.75, "asymmetry": 0.11, "isotope": "2H", "quadrupole_coupling_size_MHz": 0.259, "highest_NQR_line_MHz": 0.202}, "H3": {"Vzz_1e21_V_per_m2": 3.94, "asymmetry": 0.13, "isotope": "2H", "quadrupole_coupling_size_MHz": 0.272, "highest_NQR_line_MHz": 0.213}, "H4": {"Vzz_1e21_V_per_m2": 4.22, "asymmetry": 0.12, "isotope": "2H", "quadrupole_coupling_size_MHz": 0.292, "highest_NQR_line_MHz": 0.228}, "H5": {"Vzz_1e21_V_per_m2": 3.17, "asymmetry": 0.14, "isotope": "2H", "quadrupole_coupling_size_MHz": 0.219, "highest_NQR_line_MHz": 0.172}, "H6": {"Vzz_1e21_V_per_m2": 3.67, "asymmetry": 0.12, "isotope": "2H", "quadrupole_coupling_size_MHz": 0.254, "highest_NQR_line_MHz": 0.198}, "C1": {"Vzz_1e21_V_per_m2": 3.69, "asymmetry": 0.27}, "C2": {"Vzz_1e21_V_per_m2": 3.9, "asymmetry": 0.3}, "C3": {"Vzz_1e21_V_per_m2": 3.88, "asymmetry": 0.3}, "O1": {"Vzz_1e21_V_per_m2": -13.6, "asymmetry": 0.76, "Vzz_axis": "at 86° to the line to its nearest atom, an H", "isotope": "17O", "quadrupole_coupling_size_MHz": 8.44, "highest_NQR_line_MHz": 2.32}, "O2": {"Vzz_1e21_V_per_m2": -11.8, "asymmetry": 0.58, "Vzz_axis": "at 86° to its shortest bond (to C)", "isotope": "17O", "quadrupole_coupling_size_MHz": 7.33, "highest_NQR_line_MHz": 2.08}, "O3": {"Vzz_1e21_V_per_m2": -10.5, "asymmetry": 0.76, "Vzz_axis": "at 88° to its shortest bond (to C)", "isotope": "17O", "quadrupole_coupling_size_MHz": 6.49, "highest_NQR_line_MHz": 1.79}, "O4": {"Vzz_1e21_V_per_m2": -11.8, "asymmetry": 0.59, "Vzz_axis": "at 86° to its shortest bond (to C)", "isotope": "17O", "quadrupole_coupling_size_MHz": 7.33, "highest_NQR_line_MHz": 2.07}, "O5": {"Vzz_1e21_V_per_m2": -12.3, "asymmetry": 0.48, "Vzz_axis": "at 85° to its shortest bond (to C)", "isotope": "17O", "quadrupole_coupling_size_MHz": 7.58, "highest_NQR_line_MHz": 2.18}, "O6": {"Vzz_1e21_V_per_m2": -15.6, "asymmetry": 0.74, "Vzz_axis": "at 88° to the line to its nearest atom, an H", "isotope": "17O", "quadrupole_coupling_size_MHz": 9.65, "highest_NQR_line_MHz": 2.66}, "O7": {"Vzz_1e21_V_per_m2": -10.6, "asymmetry": 0.81, "Vzz_axis": "at 89° to its shortest bond (to C)", "isotope": "17O", "quadrupole_coupling_size_MHz": 6.57, "highest_NQR_line_MHz": 1.79}, "O8": {"Vzz_1e21_V_per_m2": -12.0, "asymmetry": 0.55, "Vzz_axis": "at 87° to its shortest bond (to C)", "isotope": "17O", "quadrupole_coupling_size_MHz": 7.41, "highest_NQR_line_MHz": 2.11}, "O9": {"Vzz_1e21_V_per_m2": -13.6, "asymmetry": 0.74, "Vzz_axis": "at 88° to the line to its nearest atom, an H", "isotope": "17O", "quadrupole_coupling_size_MHz": 8.41, "highest_NQR_line_MHz": 2.32}}}, "ground_state": {"method": "r²SCAN+rVV10", "program": "our DFT code", "energy_above_hull_meV_per_atom": 21, "magnetic_order_without_4f_moments": "none"}, "notes_on_the_results": {"notes": ["In 10²¹ V/m², Vzz comes out as +11.7 (asymmetry 0.60) at Tm. That isn't given as a value, since the 4f electrons are frozen as a round shell, which leaves out their own gradient.", "By Löwdin's projections, O1's p orbital along the axis of Vzz holds 1.92 electrons, and the two across it 1.57 each on average; O6's p orbital along the axis of Vzz holds 1.95 electrons, and the two across it 1.55 each on average; O9's p orbital along the axis of Vzz holds 1.93 electrons, and the two across it 1.56 each on average. These counts move charge from anions to cations, so they compare only between sites with like neighbours, and to about 0.03 electron. In our tests such counts followed large changes of a gradient, but not always those of about 10%.", "Where the asymmetry is near 1, Vzz's sign and axis say little.", "The remaining notes are on the crystal's structure and ground state.", "Its volume ends 7% smaller than in the measured structure from which it began. The calculation leaves out thermal and zero-point expansion."]}, "run_times": {"this_property": ["Our DFT code, r²SCAN+rVV10 single point with electric field gradients (38 atoms, 120 k-points): 20 s on 16 vCPUs (AMD EPYC).", "Our DFT code, r²SCAN+rVV10 single point (38 atoms, 120 k-points): 26 s on 16 vCPUs (AMD EPYC).", "Together these used 12 vCPU-minutes."]}}